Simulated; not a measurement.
{"formula": "Tl2SeO4", "space_group": "Pnma", "property": "relaxed structure and ground state", "method": {"name": "vdW-DF3-opt2", "program": "VASP 6.6.1", "in_general": "The crystal is relaxed with density functional theory in VASP, a plane-wave PAW code, using vdW-DF3-opt2, a nonlocal van der Waals functional, with spin. DFT starts from a learned potential's guess (PET-MAD or PET-OMat) where that lies near the starting structure, and from the starting structure too where the guess goes far. A few collinear magnetic orders are tried wherever a moment survives, and the relaxation keeps the starting symmetry unless such an order lowers it. All this is at 0 K, for perfectly ordered crystals, without zero-point energy, spin–orbit coupling or a Hubbard U. VASP gives the energies, forces and stresses, and our own optimiser moves the atoms and the cell, with the stress corrected for the finite cutoff.", "caveats": ["Spin–orbit coupling, which is left out, may narrow this gap. In our tests on 202 insulators with thallium, pooled over methods from PBE and r²SCAN to hybrids and G₀W₀, it took 0.15 eV off the gap in the median, and up to 1.0."]}, "structure": {"cell": {"a": 7.929, "b": 6.021, "c": 10.926}, "sites": [["Tl", "4c", 0.0058, 0.25, 0.2098], ["Tl", "4c", 0.3332, 0.25, 0.9205], ["Se", "4c", 0.2858, 0.25, 0.5759], ["O", "4c", 0.2106, 0.25, 0.4316], ["O", "4c", 0.4966, 0.25, 0.5765], ["O", "8d", 0.2123, 0.021, 0.6455]], "relaxed_in": "vdW-DF3-opt2", "starting_structure": "a measured one from the Crystallography Open Database", "before_relaxation": {"space_group": "Pnma", "cell": {"a": 7.938, "b": 6.084, "c": 10.965}, "sites": [["Tl", "4c", 0.0017, 0.25, 0.2162], ["Tl", "4c", 0.3283, 0.25, 0.9164], ["Se", "4c", 0.2915, 0.25, 0.5784], ["O", "4c", 0.218, 0.25, 0.4399], ["O", "4c", 0.495, 0.25, 0.5768], ["O", "8d", 0.2202, 0.032, 0.6448]]}}, "values": {"volume_Å3_per_atom": 18.63, "density_g_per_cm3": 7.03, "formation_energy_eV_per_atom": -0.893, "band_gap_eV": 3.14, "least_direct_gap_eV": 3.14, "magnetic_order": "none"}, "measured": ["Measured at 30 K: a = 7.938 Å, b = 6.084 Å and c = 10.965 Å (Journal of Solid State Chemistry 177, 1127, 2004; COD 1533173). The relaxed volume is 1.5% smaller. In the measured cell, the relaxed fractional coordinates put every atom within 0.11 Å of its measured place. One Se atom's 4 nearest O in the measured crystal lie at a mean of 1.62 Å, and in the relaxed one the same atoms lie at a mean of 1.68 Å. Either the calculation or the measurement may be at fault, since published coordinates are often much less sure than the cell."], "notes_on_the_results": {"notes": ["Relaxed Tl₂SeO₄: space group Pnma, 28 atoms in the primitive cell, 18.63 Å³ per atom, 7.03 g/cm³", "Neighbours: Tl1 has 9 O at 2.80 to 3.34 Å. Tl2 has 5 O (1 at 2.67, 2 at 2.97 and 2 at 3.03 Å) [5 more O at 3.38 to 3.44 Å]. Se has 4 O (1 at 1.67, 2 at 1.68 and 1 at 1.69 Å) [SeO₄ tetrahedron]. O1 has 1 Se at 1.69 Å and 4 Tl (1 at 2.80, 1 at 2.92 and 2 at 3.03 Å). O2 has 1 Se at 1.67 Å and 4 Tl (1 at 2.67, 1 at 3.13 and 2 at 3.34 Å). O3 has 1 Se at 1.68 Å and 3 Tl (2 at 2.86 and 1 at 2.97 Å). The shortest Tl–Se distance is 3.58 Å and Tl–Tl 4.00 Å.", "DFT ends in this structure from the starting structure. From a learned potential's guess it ends with 24 of the 28 atoms over 0.15 Å from their places here, by up to 0.41 Å for O, in a cell that is strained by up to 2%. That is 8 meV lower for all 28 atoms together.", "Formation energy: −0.893 eV per atom, from hcp Tl (space group P6_3/mmc), trigonal Se (space group P3_121) and O₂ molecules.", "Magnetism: no moments survive from a start with parallel spins.", "Band gap (vdW-DF3-opt2): 3.14 eV, direct, at a point near k = (0.36, 0, 0). Spin–orbit coupling, which is left out, may narrow this gap. In our tests on 202 insulators with thallium, pooled over methods from PBE and r²SCAN to hybrids and G₀W₀, it took 0.15 eV off the gap in the median, and up to 1.0. Here k is in the reciprocal axes of the conventional cell."]}, "run_times": {"this_calculation": ["The learned potential PET-MAD, first guess at the structure, which DFT may not use (28 atoms): 12 s on 4 vCPUs (AMD EPYC).", "VASP, vdW-DF3-opt2 single point, 2 runs (28 atoms, 12 k-points, spin-polarised, light settings): 2.2 to 2.5 min each on 32 vCPUs (AMD EPYC).", "The learned potential PET-OMat, finite-difference Hessian to precondition DFT's relaxation, 5 runs (28 atoms): 9 to 15 s each on 4 vCPUs (AMD EPYC), summing to 67 s.", "VASP, vdW-DF3-opt2 relaxation, 5 runs (28 atoms): from 4.0 min (12 k-points, 3 steps) to 11 min (12 k-points, 4 steps) on 32 vCPUs (AMD EPYC), summing to 41 min.", "VASP, vdW-DF3-opt2 single point with band energies (28 atoms, 24 k-points, bands at 72 k-points): 8.7 min on 32 vCPUs (AMD EPYC).", "Together these used 29 vCPU-hours."]}}